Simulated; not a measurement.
{"formula": "NaCaSiO3(OH)", "space_group": "P2_1", "property": "point defect", "of": {"defect": "P on Si's site"}, "method": {"name": "HSE06 supercell at one k-point, with the atoms held where r²SCAN left them after a search in PBEsol, and corrected for its size", "program": "VASP 6.6.1, with our DFT code for the band gap and the permittivities, and pydefect 0.10.1 for the correction"}, "notes": ["Charges from +1 to −1 were calculated, in a supercell of 96 atoms whose images lie 9.8 Å apart. There, at one mean-value k-point, away from Γ, VASP relaxed twelve defect structures with PBEsol, and then, with r²SCAN, the best at each charge that the defect held. A relaxation stops, often at its first step in the second functional, once it is predicted to gain under 4 meV more in the first or 8 meV in the second, and that gain is counted. One that runs out of steps may have up to 50 meV left. The size correction (after Kumagai and Oba) uses a static permittivity of 6.8 to 12.1 by axis.", "Only the nearest neighbours are listed, so longer bonds may be left out.", "The remaining notes are on the crystal's structure and ground state.", "The gap in r²SCAN is typically 20 to 30% too narrow, by our tests."], "caution": "Some of these results are doubtful; see the notes after them.", "structure": {"cell": {"a": 5.4, "b": 7.033, "c": 5.453, "beta": 116.46}, "sites": [["Na", "2a", 0.1376, 0, 0.2572], ["Ca", "2a", 0.504, 0.2516, -0.007], ["H", "2a", 0.4603, 0.268, 0.4639], ["Si", "2a", 0.1566, 0.5116, 0.3737], ["O", "2a", 0.1755, 0.0024, 0.802], ["O", "2a", 0.2651, 0.5047, 0.7032], ["O", "2a", 0.2885, 0.6928, 0.2884], ["O", "2a", 0.2888, 0.315, 0.2948]], "relaxed_in": "r²SCAN", "starting_structure": "a measured one from the Crystallography Open Database"}, "values": {"host_band_gap_eV": 6.29, "stable_charges": [1, -1], "transition_levels": [{"charges": "+1/-1", "above_valence_band_eV": 5.24, "below_conduction_band_eV": 1.06}]}, "ground_state": {"method": "r²SCAN", "program": "our DFT code", "energy_above_hull_meV_per_atom": 0, "magnetic_order": "none"}, "notes_on_the_results": {"notes": ["VASP then ran HSE06 on four of the defect's structures and on the perfect cell, with the atoms held. Those are the states that were stable in r²SCAN or might become so, and the hybrid hasn't tested any other charge. The valence-band top is the perfect cell's highest level, moved by r²SCAN's step from its k-point to the true top, and the gap of 6.3 eV is HSE06's by our DFT code.", "As the Fermi level rises through the gap, the defect's charge goes from +1 to −1. (+1/−1) lies 5.24 eV above the valence-band top and 1.06 eV below the conduction-band bottom. It takes more than one electron at once (negative U), and there the charge 0 lies 0.97 eV higher by a hydrogen-like estimate.", "Counting from the valence-band top, the study from r²SCAN's energies, in the same gap, has (+1/−1) at 5.13 eV.", "At a charge of +1, it has 4 O at 1.55 Å, where Si had 4 O at 1.61 to 1.70 Å. At a charge of −1, it has 3 O at 1.59 to 1.62 Å, where Si had 4 O at 1.61 to 1.70 Å (of which 1 O is now 3.11 Å away), and lies 1.1 Å off the site, and one H atom has moved 2.0 Å off its site.", "HSE06 often makes so wide a gap too narrow, by a few tenths of an eV or, in the widest, by over 2 eV, so levels may lie further from one edge or both than is given, and one just inside the true gap may be missed."], "on_the_method": {"known_error": "Twenty donors' levels were 0.13 eV from measured ones on average, but the eight deeper than 0.1 eV were 0.3 off and the worst 1.2."}}, "run_times": {"this_property": ["Our DFT code, r²SCAN single point (16 atoms, 48 k-points): 11 s on 4 vCPUs (Intel Xeon Platinum 8488C).", "Our DFT code, HSE06 single point with band energies (16 atoms, 32 k-points, bands at 1 k-point): 38 s on 16 vCPUs (AMD EPYC).", "Our DFT code, r²SCAN single point with band energies (16 atoms, 96 k-points, bands at 4 k-points): 22 s on 4 vCPUs (AMD EPYC).", "Our DFT code, r²SCAN DFPT Γ-point phonons, permittivity and Born charges with their ground state (16 atoms, 48 k-points, further k-points of its own for the field's response): 29 s on 16 vCPUs (AMD EPYC).", "pydefect, finite-size charge corrections, 16 runs: 2 to 6 s each on 4 vCPUs (AMD EPYC), summing to 44 s.", "Its runs, timed or not, include those on the perfect crystal, and the semilocal search for the defect's structures."]}}